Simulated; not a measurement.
{"formula": "Sr2SmCu2GaO7", "space_group": "Ima2", "property": "Bader charges", "method": {"name": "r²SCAN+U (U = 3 eV on Cu), with Bader's analysis of the density", "program": "our DFT code", "known_error": "In our tests on ten compounds of lanthanides with 4f in the core, our DFT code's charge on the lanthanide was 0.03 to 0.08 e higher than VASP's, and no other element's differed by more."}, "notes": ["Sites are numbered by element in the order of the structure's list, and are given only where an element's atoms differ by 0.05 e or more.", "A Bader charge is not an oxidation state: in a salt it's usually smaller, and in an alloy it also counts how the atoms share the space.", "Our own script averages the atoms' charges, and gives any maximum of the density on a bond between two like atoms of a non-metal or metalloid to those atoms.", "The remaining notes are on the crystal's structure and ground state.", "Sm is calculated as trivalent, with its 4f electrons held in the core, so their moment and levels are left out. Its PAW file is pslibrary's, regenerated with an added f projector that was set by agreement with VASP.", "Sm's empty 4f level may really lie below the conduction band, and narrow the gap.", "In our tests on ten oxides and oxychlorides of divalent Cu, the gap in r²SCAN with a U missed measured ones by 0.4 eV on average, and was from 1.0 too narrow to 0.4 too wide.", "r²SCAN+U can choose the wrong magnetic order, or give one to a crystal that really has none."], "structure": {"cell": {"a": 22.9, "b": 5.521, "c": 5.42}, "sites": [["Sr", "8c", 0.1516, 0.0168, 0], ["Sm", "4a", 0, 0, 0.0033], ["Cu", "8c", 0.075, 0.5009, 0.0036], ["Ga", "4b", 0.25, 0.5706, 0.9632], ["O", "4b", 0.25, 0.6222, 0.6169], ["O", "8c", 0.0642, 0.2478, 0.2518], ["O", "8c", 0.0667, 0.751, 0.7548], ["O", "8c", 0.1768, 0.0456, 0.5276]], "relaxed_in": "r²SCAN+U (U = 3 eV on Cu)", "starting_structure": "a calculated one from the Materials Project"}, "values": {"mean_charges_e": {"Sr": 1.61, "Sm": 2.19, "Cu": 1.1, "Ga": 1.85, "O": -1.35}, "charges_of_unlike_sites_e": {"O1": -1.41, "O2": -1.31, "O3": -1.31, "O4": -1.41}, "mean_basin_volumes_Å3": {"Sr": 16.4, "Sm": 14.3, "Cu": 9.8, "Ga": 9.6, "O": 13.6}}, "ground_state": {"method": "r²SCAN+U", "program": "our DFT code", "energy_above_hull_meV_per_atom": 0, "magnetic_order_without_4f_moments": "antiferromagnetic"}, "run_times": {"this_property": ["Our DFT code, r²SCAN+U single point with Bader charges (26 atoms, 147 k-points, spin-polarised): 1.9 min on 16 vCPUs (AMD EPYC)."]}}